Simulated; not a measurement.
{"reaction": "[Sn(C₆H₄O₂)(OH)₂(H₂O)₂] + 2 e⁻ ⇌ [Sn(C₆H₄O₂)(OH)₂]²⁻ + 2 H₂O", "what": "Reduction of Sn(IV) with 1 × catecholate, at a net charge of 0, to Sn(II), with no proton", "ligand": {"name": "catecholate", "as_a_neutral_molecule": "C₆H₆O₂", "SMILES_without_its_movable_protons,_and_with_its_donors_numbered": "[O-:1]c1ccccc1[O-:2]"}, "about": "An equilibrium in water at 25 °C and infinite dilution, of the sort that decides what wet etches, cleans and polishes dissolve and keep in solution. A complex here has one central atom, and is given in its lowest form found, with whatever number of bound waters that has. Ions and ligands are crossed to fill series, so many of these species would really precipitate, polymerise or react further, or form too slowly to be seen, and none of that is considered.", "series": ["Reduction of M(IV) with 1 × catecholate, at a net charge of 0, to M(II), with no proton", "Reduction of Sn(IV) with 1 × L, at a net charge of 0, to Sn(II), with no proton", "Reduction of Sn(IV) with n × catecholate, at a net charge of 0, to Sn(II), with no proton", "Reduction of Sn(IV) with 1 × catecholate, at a net charge of q, to Sn(II), with no proton"], "method": {"solvent": "There are two models of the water, both inside a continuum. The fuller one gives each solute 12 explicit outer waters, beyond any that are bound to its centre. The other has no outer waters. The continuum has no hydrogen bonds, and hydrates small or highly charged ions too weakly, so without outer waters a reaction that neutralises charge is often too favourable by many powers of ten.", "structures": "The learned potential OrbMol-v2, with a cheap continuum and corrections from DFT, searched the number of bound waters, the donors, the protons' places, the shape and the conformation. The lowest forms were then relaxed in B3LYP-D4 by PySCF, in C-PCM water with SMD's radii, with def2-SVP on H to F, def2-TZVP on heavier atoms (less the main groups' f functions), and diffuse functions on N, chalcogens and halogens. They were ranked by their free energy in ωB97M-V, the main method, less 8 kJ/mol for each bound water, which is our estimate of its gain from outer waters. The lowest was given outer waters, as were any close second and any likely form with one or two more bound waters, which may last only among outer ones. The lowest of those was then taken, by that method and the potential's vibrations, or by DFT's own where those were in doubt. It's used in every method. The model with no outer waters uses the form from which that cluster was begun, which needn't be its own lowest. Except under its clusters, a species is described below as it is with no outer waters.", "outer_waters": "The learned potential searched about 250 arrangements of the outer waters on that form, and B3LYP-D4 relaxed the whole of the likeliest cluster in which the solute keeps its protons and ligands. Its vibrations are from one-sided differences of DFT's forces, less the potential's estimate of their anharmonic error. A solute X has the chemical potential of X(H₂O)₁₂, less that of (H₂O)₁₂ at a twelfth of the liquid's concentration. One minimum so stands for the liquid's many arrangements. Bound waters may come off as it relaxes, which leaves more than 12 outer ones, and those further ones are subtracted at water's own chemical potential. The solute's conformation isn't searched again among the waters, so it may keep an inner hydrogen bond that they would really open. A free ligand, or an ion with only water's ligands, usually has the mean of two or three independent searches. Any CCSD(T) value with outer waters is ωB97M-V's, plus what CCSD(T) changes in the reaction without them, in which each proton is for this counted as H₃O⁺ less H₂O. There is none if a species has another form among the waters.", "free_energies": "All methods share the terms for nuclear motion: a rigid rotor with B3LYP-D4's unscaled harmonic vibrations, from differences of its forces, with Grimme's free-rotor entropy for modes under about 100 cm⁻¹. Small imaginary wavenumbers, which waters' nearly free turns often give, count as real. The terms include the spin's multiplicity and the symmetry number, which for a complex and its clusters is that of its donors on the nearest ideal polyhedron, halved if it's chiral and its ligand isn't. A linear complex has the whole molecule's, if that is larger. Other forms, conformers and orbital degeneracy aren't counted. Solutes are at 1 mol/L, and water is the pure liquid.", "energies": "Final energies are single points by PySCF, in the def2-TZVPD basis with density fitting, in SMD's continuum of water at 25 °C, with SMD18's radii for Br and I and at least 2 Å for each metal. Elements past Kr have def2's scalar-relativistic core potentials, and there is no other relativity, no spin–orbit coupling and no counterpoise correction. The second continuum is C-PCM, with 1.2 times the van der Waals radii (1.32 Å for H, and at least 2.4 Å for metals) and no surface tensions. The values in a vacuum are on the same structures. There most ions with two or more negative charges don't bind their last electrons, which only the basis holds in. CCSD(T) is a composite estimate of its basis limit in a vacuum, with ωB97M-V's solvation energy added: Hartree–Fock in quadruple zeta, MP2's correlation extrapolated from triple and quadruple zeta (both by PySCF), and Psi4's DLPNO-CCSD(T) less its local MP2 in triple zeta, with its normal cut-offs, but for a tight one on pairs and looser ones on triples. The bases are jun-cc-pV(n+d)Z for H, B to F and Al to Cl, cc-pwCVnZ for the d block, and aug-cc-pwCVnZ less its highest diffuse shell for the heavier p block, with core potentials from Cu on. The d block's outer cores and the heavier p block's d shells are correlated, and other cores are frozen. On 14 small reactions of ours, the local approximation was 0.014 eV (0.6% of their mean size) from canonical CCSD(T) on average, and at most 0.04 eV (3%), and bound every complex a little too weakly.", "water": "With outer waters, a water molecule's chemical potential is the step from (H₂O)₁₂ to (H₂O)₁₃, by the means of about 16 searches of each. Without them, it's that of one molecule in the continuum, at 55.34 mol/L.", "protons": "With outer waters, the proton's chemical potential is calculated, as the step from (H₂O)₁₂ to H⁺(H₂O)₁₂. Without them it isn't calculated: its hydration free energy is −1112.5 kJ/mol, which Tissandier and colleagues derived from measurements (as given by Kelly, Cramer and Truhlar, J. Phys. Chem. B 111, 408).", "electrons": "The electron is at the standard hydrogen electrode, with H₂ gas at 1 bar calculated in the same method.", "properties": "Charges, spins and Wiberg's bond orders are of ωB97M-V's orbitals in SMD, in intrinsic atomic orbitals that are built on the free atoms' Hartree–Fock orbitals. The frontier levels are that calculation's too, where the lowest empty one is often a diffuse state, and the dipole is about the centre of mass.", "tests": "Of 464 species that were searched again with twice the starts, 13 came out over 14 kJ/mol lower with outer waters, which is 2.5 powers of ten in a constant, and 13 as much higher. The largest fall was 25 kJ/mol. Of 925 searches of outer waters on ions that had several, 1 ended over 25 kJ/mol above their middle one, or the lower of two. Such a stray is left out, but wouldn't be noticed in a complex with a ligand, which nearly always has only one. In 189 reactions with no outer waters, ωB97M-V/def2-QZVPPD was 2.9 kJ/mol from the main method on average (4.2% of their free energies' mean size). In 189 reactions with no outer waters, ωB97M-V by Psi4 was 0.9 kJ/mol from the main method on average (1.3% of their free energies' mean size).", "runs": "The runs below include those on rival forms, whose warnings needn't apply to the forms that are used."}, "results": [{"model": "with 12 outer waters", "equation": "[Sn(C₆H₄O₂)(OH)₂(H₂O)₂] + 2 e⁻ ⇌ [Sn(C₆H₄O₂)(OH)₂]²⁻ + 2 H₂O", "known_error": "Against 76 potentials that were measured, or follow from measured constants, ωB97M-V's values with 12 outer waters were 0.20 V off on average (34% of their mean size), with a mean error of +0.12. The other methods' average misses were: PBE0-D3(BJ) 0.19, r²SCAN-D4 0.31, CCSD(T) 0.08 (on 12). Between like-charged cases that differ only in the ion or the ligand, the 104 changes were off by 35% of their measured mean size, and 96% of the 83 of 0.2 V or more had the right sign. Within one oxidation state, the 46 changes were off by 14% of their measured mean size, and 100% of the 35 of 0.2 V or more had the right sign. The check of ωB97M-V, whose marks were 0.3 V, 50% and 85%, was passed. For the 2 with this case's charges, the mean error was −0.18. For the 4 with this ion, the mean error was −0.08. Too few have this ligand to give an error for those.", "scatter": "Independent searches of one solute's outer waters scatter by about 6 kJ/mol, which here is a standard deviation of about 0.04 in the value.", "standard potential against the hydrogen electrode, in V": {"ωB97M-V": -0.55, "PBE0-D3(BJ)": -0.4, "r²SCAN-D4": -0.5, "CCSD(T)": -0.61}, "agreement": "The 4 methods agree in sign, and span 0.21, or 38% of ωB97M-V's value. They share the structures and the model of the water, whose errors aren't in that spread."}, {"model": "with no outer waters", "equation": "[Sn(C₆H₄O₂)(OH)₂(H₂O)₂] + 2 e⁻ ⇌ [Sn(C₆H₄O₂)(OH)₂]²⁻ + 2 H₂O", "known_error": "Against 76 potentials that were measured, or follow from measured constants, ωB97M-V's values with no outer waters were 0.47 V off on average (83% of their mean size), with a mean error of +0.43. The other methods' average misses were: PBE0-D3(BJ) 0.36, r²SCAN-D4 0.27, LC-ωPBE-D3(BJ) 0.44, CCSD(T) 0.29 (on 12). Between like-charged cases that differ only in the ion or the ligand, the 104 changes were off by 29% of their measured mean size, and 99% of the 83 of 0.2 V or more had the right sign. Within one oxidation state, the 46 changes were off by 18% of their measured mean size, and 100% of the 35 of 0.2 V or more had the right sign. The check of ωB97M-V, whose marks were 0.3 V, 50% and 85%, was missed. For the 2 with this case's charges, the mean error was −0.12. For the 4 with this ion, the mean error was +0.70. Too few have this ligand to give an error for those.", "standard potential against the hydrogen electrode, in V": {"ωB97M-V": -0.38, "PBE0-D3(BJ)": -0.48, "r²SCAN-D4": -0.53, "LC-ωPBE-D3(BJ)": -0.64, "CCSD(T)": -0.54}, "agreement": "The 5 methods agree in sign, and span 0.26, or 68% of ωB97M-V's value. They share the structures and the model of the water, whose errors aren't in that spread.", "in_another_continuum": {"ωB97M-V in C-PCM": -0.48}}], "free_energy's_parts_kJ_per_mol, with H₂ as the reductant": {"ωB97M-V energy in a vacuum": 3126.4, "ωB97M-V SMD solvation": -716.8, "the protons' cited hydration": -2225.1, "B3LYP-D4 nuclear motion, with spin and symmetry": -110.3, "total with no outer waters": 74.2, "ωB97M-V change to the model with outer waters": 32.5, "total with 12 outer waters": 106.7}, "species": [{"species": "[Sn(C₆H₄O₂)(OH)₂(H₂O)₂]", "spin": "singlet", "coordination_number": 6, "shape": "octahedral", "opposite_each_other": ["H₂O and H₂O", "OH and phenolic O of C₆H₄O₂", "OH and phenolic O of C₆H₄O₂"], "bonds_to_the_centre": [{"donor": "phenolic O of C₆H₄O₂", "B3LYP-D4_lengths_Å": [2.064, 2.069], "ωB97M-V_bond_orders": [0.51, 0.51]}, {"donor": "OH", "B3LYP-D4_lengths_Å": [2.007, 2.011], "ωB97M-V_bond_orders": [0.63, 0.63]}, {"donor": "H₂O", "B3LYP-D4_lengths_Å": [2.257, 2.258], "ωB97M-V_bond_orders": [0.29, 0.29]}], "ωB97M-V_charges_e": {"Sn": 1.96, "C₆H₄O₂": -1.24, "H₂O, on average": 0.19, "OH, on average": -0.55}, "most_positive_proton": {"on": "O", "ωB97M-V_charge_e": 0.446, "B3LYP-D4_bond_length_Å": 0.974}, "ωB97M-V_levels_eV": {"highest filled": -7.808, "lowest empty": 0.256}, "ωB97M-V_dipole_D": 6.0, "ωB97M-V_SMD_solvation_energy_kJ_per_mol": -152.3, "CCSD_T1_diagnostic": 0.0139, "B3LYP-D4_zero_point_energy_kJ_per_mol": 425.5, "symmetry_number": 2, "searched": {"relaxations by the learned potential": 176, "constitutions ranked by DFT": 14, "forms that DFT began to relax": 9}, "other_forms": [{"form": "[Sn(C₆H₄O₂)(OH)₂(H₂O)]", "spin": "singlet", "shape": "trigonal bipyramidal", "donors": {"phenolic O of C₆H₄O₂": 2, "OH": 2, "H₂O": 1}, "free_energy_above_it_with_no_outer_waters_kJ_per_mol": {"ωB97M-V": 18.0, "PBE0-D3(BJ)": 13.5, "r²SCAN-D4": 22.3, "LC-ωPBE-D3(BJ)": 13.8}}], "B3LYP-D4_harmonic_wavenumbers_cm⁻¹": "33 76 82 97 105 123 140 142 161 166 183 190 216 229 260 270 298 305 322 470 485 494 530 552 567 572 580 638 644 659 671 757 759 805 848 872 872 879 948 991 1042 1109 1145 1216 1276 1288 1360 1480 1507 1571 1575 1622 1638 3171 3179 3187 3195 3715 3717 3782 3783 3791 3793", "B3LYP-D4_atoms_Å": "Sn 0.000 0.000 0.000; O -1.082 1.068 -1.405; C -2.064 1.798 -0.826; C -2.928 2.611 -1.564; C -3.927 3.349 -0.913; C -4.065 3.272 0.476; C -3.203 2.459 1.227; C -2.203 1.720 0.588; O -1.346 0.922 1.265; H -2.808 2.662 -2.650; H -4.598 3.983 -1.499; H -4.843 3.847 0.986; H -3.297 2.391 2.314; O 1.324 1.796 0.345; O 0.730 -1.037 1.555; O -1.478 -1.667 -0.361; O 1.331 -0.682 -1.344; H 1.235 2.208 1.223; H 1.150 -0.323 -2.227; H -1.142 -2.568 -0.204; H 1.500 -1.562 1.284; H -1.879 -1.677 -1.248; H 2.276 1.641 0.212", "its_clusters_with_outer_waters": [{"hydrogen_bonds_given_to_the_outer_waters": 6, "hydrogen_bonds_taken_from_them": 7, "ωB97M-V_charge_on_them_e": 0.03, "B3LYP-D4_bonds_to_the_centre_Å": {"phenolic O of C₆H₄O₂": [2.077, 2.089], "OH": [2.031, 2.046], "H₂O": [2.172, 2.172]}, "ωB97M-V_chemical_potential_less_that_with_no_outer_waters_kJ_per_mol": -36.4}], "the_first_cluster's_B3LYP-D4_atoms_Å": "Sn 0.000 0.000 0.000; O -1.093 1.131 -1.356; C -2.234 1.617 -0.822; C -3.107 2.445 -1.535; C -4.278 2.919 -0.926; C -4.577 2.570 0.394; C -3.707 1.742 1.118; C -2.540 1.265 0.518; O -1.670 0.446 1.174; H -2.860 2.709 -2.566; H -4.955 3.564 -1.492; H -5.490 2.939 0.869; H -3.928 1.459 2.150; O 0.903 1.845 0.705; O 0.883 -1.110 1.453; O -1.019 -1.779 -0.716; O 1.536 -0.230 -1.332; H 0.919 2.016 1.710; H 1.194 -0.149 -2.248; H -0.480 -2.644 -0.670; H 1.563 -1.682 1.041; H -1.380 -1.726 -1.643; H 1.831 1.951 0.355; O -1.456 1.090 3.872; H -1.071 0.310 4.337; H -1.569 0.800 2.939; O 0.381 -3.961 -0.650; H 0.201 -4.437 0.200; H 1.287 -3.589 -0.559; O 2.111 -0.197 3.685; H 3.035 -0.485 3.703; H 1.730 -0.532 2.829; O -0.256 -5.160 1.731; H -0.405 -4.326 2.251; H 0.480 -5.609 2.173; O 3.233 1.761 -0.624; H 3.990 1.407 -0.133; H 2.778 0.970 -1.013; O -3.081 -1.735 2.088; H -2.600 -0.953 1.729; H -3.413 -2.202 1.307; O -0.164 -1.072 5.092; H -0.407 -1.764 4.433; H 0.722 -0.782 4.786; O 2.675 -2.472 -0.370; H 3.630 -2.588 -0.481; H 2.419 -1.669 -0.891; O -0.682 -2.767 2.940; H -1.597 -2.506 2.675; H -0.107 -2.185 2.378; O 0.013 0.313 -3.737; H -0.455 0.828 -3.044; H -0.539 -0.492 -3.794; O 0.949 2.256 3.266; H 0.047 1.954 3.547; H 1.523 1.497 3.523; O -1.917 -1.728 -3.256; H -2.796 -1.328 -3.366; H -1.996 -2.618 -3.636"}, {"species": "[Sn(C₆H₄O₂)(OH)₂]²⁻", "spin": "singlet", "coordination_number": 4, "shape": "distorted seesaw", "bonds_to_the_centre": [{"donor": "phenolic O of C₆H₄O₂", "B3LYP-D4_lengths_Å": [2.181, 2.423], "ωB97M-V_bond_orders": [0.46, 0.3]}, {"donor": "OH", "B3LYP-D4_lengths_Å": [2.143, 2.23], "ωB97M-V_bond_orders": [0.54, 0.46]}], "ωB97M-V_charges_e": {"Sn": 0.93, "C₆H₄O₂": -1.52, "OH, on average": -0.7}, "most_positive_proton": {"on": "O", "ωB97M-V_charge_e": 0.358, "B3LYP-D4_bond_length_Å": 0.97}, "ωB97M-V_levels_eV": {"highest filled": -6.874, "lowest empty": 1.089}, "ωB97M-V_dipole_D": 6.36, "ωB97M-V_SMD_solvation_energy_kJ_per_mol": -807.5, "CCSD_T1_diagnostic": 0.0172, "B3LYP-D4_zero_point_energy_kJ_per_mol": 286.4, "symmetry_number": 0.5, "searched": {"relaxations by the learned potential": 176, "constitutions ranked by DFT": 18, "forms that DFT began to relax": 9}, "B3LYP-D4_harmonic_wavenumbers_cm⁻¹": "39 71 98 127 138 167 190 200 212 265 310 316 395 447 474 516 584 596 609 639 702 749 756 794 858 873 926 968 1046 1105 1141 1229 1277 1294 1351 1465 1511 1602 1612 3149 3155 3165 3180 3787 3793", "B3LYP-D4_atoms_Å": "Sn 0.000 0.000 0.000; O 0.184 -0.075 2.172; C 0.498 1.050 2.835; C 0.546 1.092 4.235; C 0.869 2.276 4.921; C 1.148 3.437 4.196; C 1.106 3.414 2.792; C 0.791 2.239 2.081; O 0.757 2.174 0.756; H 0.322 0.175 4.790; H 0.900 2.281 6.014; H 1.400 4.367 4.715; H 1.326 4.320 2.219; O -1.240 -1.815 0.374; O -1.898 0.992 0.067; H -1.713 1.938 0.175; H -0.931 -2.506 -0.231", "its_clusters_with_outer_waters": [{"hydrogen_bonds_given_to_the_outer_waters": 2, "hydrogen_bonds_taken_from_them": 8, "ωB97M-V_charge_on_them_e": -0.69, "B3LYP-D4_bonds_to_the_centre_Å": {"phenolic O of C₆H₄O₂": [2.21, 2.454], "OH": [2.141, 2.223]}, "ωB97M-V_chemical_potential_less_that_with_no_outer_waters_kJ_per_mol": -36.1}], "the_first_cluster's_B3LYP-D4_atoms_Å": "Sn 0.000 0.000 0.000; O 0.085 -0.988 1.975; C 0.560 -0.298 3.040; C 0.781 -0.921 4.275; C 1.263 -0.190 5.373; C 1.527 1.175 5.235; C 1.311 1.809 4.003; C 0.832 1.094 2.892; O 0.616 1.658 1.701; H 0.570 -1.989 4.370; H 1.429 -0.694 6.328; H 1.903 1.753 6.084; H 1.515 2.878 3.883; O -1.194 -1.787 -0.568; O -1.940 0.870 0.253; H -1.852 1.760 0.644; H -0.578 -2.534 -0.708; O -3.454 -2.593 0.558; H -3.928 -1.733 0.627; H -2.594 -2.335 0.106; O -0.569 -4.789 3.218; H -1.171 -4.003 3.112; H -0.992 -5.501 2.715; O -2.451 -1.514 -2.868; H -1.966 -1.640 -1.990; H -3.267 -2.028 -2.778; O -1.999 -2.508 2.896; H -2.606 -2.600 2.121; H -1.266 -1.942 2.547; O 0.718 -3.983 -0.854; H 1.011 -3.794 0.076; H 1.447 -3.678 -1.413; O 0.107 4.979 -0.363; H 0.900 4.428 -0.126; H -0.122 4.711 -1.265; O 2.184 3.406 0.462; H 1.646 2.750 0.992; H 2.497 2.887 -0.309; O 2.884 1.714 -1.715; H 2.606 2.090 -2.565; H 2.190 1.062 -1.503; O -2.878 1.204 -2.301; H -2.545 1.152 -1.369; H -2.795 0.275 -2.610; O -4.392 0.020 0.790; H -4.929 0.320 0.042; H -3.466 0.355 0.592; O -1.348 3.457 1.553; H -0.594 2.824 1.703; H -0.988 4.063 0.870; O 1.346 -3.388 1.721; H 0.759 -3.976 2.247; H 0.915 -2.498 1.806"}], "run_times": ["a search by a learned potential (OrbMol-v2, with a cheap continuum), with single points and forces by B3LYP-D4 in C-PCM water in PySCF, 2 runs (23 to 26 atoms): 468 to 609 s each on 8 vCPUs (AMD EPYC, Intel Xeon).", "relaxation of the likeliest forms by B3LYP-D4 in C-PCM water, in PySCF, 2 runs (20 to 26 atoms): 583 to 882 s each on 8 vCPUs (AMD EPYC).", "a search by a learned potential (OrbMol-v2, with a cheap continuum), with single points by B3LYP-D4 in C-PCM water in PySCF (3 atoms): 18 s on 8 vCPUs (AMD EPYC).", "relaxation of the likeliest forms by B3LYP-D4 in C-PCM water, in PySCF (3 atoms): 17 s on 4 vCPUs (AMD EPYC).", "vibrations by B3LYP-D4 in C-PCM water, in PySCF, 2 runs (2 to 3 atoms): 5 to 7 s each on 4 vCPUs (AMD EPYC).", "def2-TZVPD single points in PySCF, in four functionals in SMD water, and in ωB97M-V also in C-PCM and a vacuum, 9 runs (2 to 23 atoms): 5 to 1,072 s each on 4 vCPUs (AMD EPYC, Intel Xeon).", "def2-TZVPD single points in PySCF, in four functionals in SMD water, and in ωB97M-V also in C-PCM and a vacuum (26 atoms): 764 s on 8 vCPUs (AMD EPYC).", "vibrations by B3LYP-D4 in C-PCM water, in PySCF, 3 runs (17 to 23 atoms): 365 to 746 s each on 16 vCPUs (AMD EPYC).", "a search of outer waters by a learned potential (OrbMol-v2, with a cheap continuum), 2 runs (53 to 59 atoms): 838 to 1,483 s each on 32 vCPUs (AMD EPYC, Intel Xeon).", "relaxation with outer waters by B3LYP-D4 in C-PCM water, in PySCF, 2 runs (53 to 59 atoms): 824 to 1,141 s each on 16 vCPUs (AMD EPYC).", "vibrations with outer waters by B3LYP-D4 in C-PCM water, in PySCF, 5 runs (53 to 59 atoms): 1,936 to 2,474 s each on 32 vCPUs (AMD EPYC, Intel Xeon).", "def2-TZVPD single points in PySCF, in three functionals in SMD water, 2 runs (53 to 59 atoms): 786 to 1,548 s each on 32 vCPUs (AMD EPYC).", "a search for forms with more bound waters by a learned potential (OrbMol-v2, with a cheap continuum), with single points by B3LYP-D4 in C-PCM water in PySCF (20 atoms): 81 s on 8 vCPUs (AMD EPYC).", "relaxation by B3LYP-D4 in C-PCM water, in PySCF (2 atoms): 17 s on 4 vCPUs (AMD EPYC)."]}